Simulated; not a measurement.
{"material": "amorphous SiO₂/largely crystalline HfO₂ with an oxide layer of Ti, at 10.9×10¹⁴ cations/cm²", "family": "thinner and thicker dipole layers between amorphous silica and largely crystalline hafnia", "design": {"dopant": "Ti", "codopant": null, "share": 50, "cations": 12}, "added_cations_1e14_per_cm2": {"Ti": 10.88}, "method": "Learned potentials made this structure. NEP89 quenched the two films, and PET-MAD relaxed them, and then, with every mass set to 25 u, melted the middle of the stack at 5000 K, held it at 3200 K for 4.5 ps, cooled it to 1400 K in 9 ps and then to 100 K, and relaxed it. r²SCAN at 500 eV (PAW, Γ point, dipole correction) then relaxed it for up to 12 steps, towards 0.12 eV/Å. Atoms tagged 0 stayed where the potentials put them, and those tagged 2 moved as one body. The undoped stacks' and crystalline oxides' values were calculated beforehand in the DFT code, with the same PAW files. A threshold shift is the vacuum step of a blank, which is the same stack with a layer of HfO₂, less this stack's. The blank's layer has as many cations as this one. What HSE06 adds to the blank is taken from a blank with eight. No cell was tested for whether bonds still join the silica to the hafnia.", "check_against_measurements": "At this dose the method failed its check. With La, Al and Y, mean shifts from the blank were 0.37 V off, where predicting no shift gives 0.29, though the three came out in the measured order. From the stack with no layer, which wasn't the check's zero, they were 0.20 V off. The measured values were interpolated or scaled from other doses, and the other elements and quantities are unchecked at this one. Measured with Ti alone, in other stacks: about +0.25 V for 1 nm of its oxide (Maeng et al., Applied Physics Letters 96, 082905, 2010).", "limits": "There is no silicon channel, gate metal or fixed charge, and the layer was put at the interface by hand. The potentials have no explicit long-range electrostatics. PET-MAD's energies favour large dipoles more than r²SCAN's do, so it probably exaggerates differences between layers. The slab's free faces can set its gap. The melt's height is fixed by an assumed volume for each oxide, which the added thickness mostly repeats.", "note": "This is one small glass. Its step scatters from glass to glass by 0.6 to 1.2 V, depending on the layer, so only the mean of many is a prediction. A state's shares are as the DFT code divides it among the atoms, and another division would give other shares.", "zero_of_the_shifts": "The blank only adds HfO₂ to HfO₂, which should shift nothing, yet its vacuum step lies 0.41 ± 0.05 V from that of the stack with no layer, for an unknown cause. So the zero of these shifts is unsure by about that much, and those from the blank were mostly more negative than the measured ones. This layer's mean shift is negative from the blank and positive from the stack with no layer, so the calculation doesn't show which way it moves a threshold.", "threshold_shift_of_all_cells_V": {"mean": -0.198, "standard_error": 0.073, "cells": 126, "mean_from_the_stack_with_no_layer": 0.211}, "r2SCAN": {"vacuum_step_hafnia_less_silica_eV": -1.352, "slab_gap_eV": 3.027, "highest_filled_state_shares": {"Si": 0.0, "O": 0.95, "Hf": 0.04, "Ti": 0.0}, "lowest_empty_state_shares": {"Si": 0.0, "O": 0.18, "Hf": 0.0, "Ti": 0.81}, "threshold_shift_V": -0.306, "largest_force_left_eV_per_angstrom": 0.194, "dopants": {"Ti": {"effective_coordination_number": 4.21, "oxygen_bond_angstrom": 1.861, "share_of_its_oxygens_on_Si": 0.26, "share_of_its_oxygens_on_Hf": 0.35}}, "Si_O_Si_bridges": 42, "oxygens_on_one_Si": 12, "O_O_bonds": 0}, "structure_from_the_learned_potentials": {"cell_angstrom": [10.5, 10.5, 30.0], "elements": "Si O Si Si Si O O O O Si O O Si O O O O O Si O O Si O O Si Si O Si O Si O O O O Si O O Si O Si O O O Si Si O Si Si Si O Si O O O Si O O O O O O O O Si O O O O O Si O O Hf O Hf O O O O O O Hf O O O Hf Hf O Hf O O Hf Hf Hf O O Hf O Hf O O Hf Hf Hf O Hf O O O Hf O O Hf Hf Hf O O O O O O Hf O O Hf O O O O O O O O O O Hf O O Hf Hf O O O O O O Ti O Ti Ti Ti O O O Ti Ti O O O O O O O O O Ti Ti O O O O O Ti O O Ti Ti O Ti O", "tags": "000010011100010000011100110110011101101110000110110000111001101111001000221212122212212122222111211121122122221122122121122111222221111112111111111111111111111111111111111111111111", "positions_angstrom": [[8.664, 9.329, 6.244], [10.185, 8.838, 6.184], [7.684, 6.596, 6.098], [7.259, 2.282, 8.523], [7.409, 8.068, 11.809], [2.057, 10.131, 6.166], [5.978, 1.662, 7.73], [9.793, 6.472, 15.422], [2.295, 5.995, 11.331], [2.752, 2.328, 9.149], [9.453, 3.037, 5.251], [3.985, 9.291, 7.641], [4.941, 5.082, 6.271], [10.182, 10.335, 9.712], [10.035, 4.465, 7.5], [1.264, 8.725, 8.229], [8.048, 9.364, 7.764], [1.68, 3.224, 8.297], [7.469, 8.053, 8.564], [4.126, 7.809, 11.884], [3.531, 7.348, 9.441], [0.424, 1.303, 14.151], [6.226, 5.941, 5.754], [8.746, 0.332, 5.634], [5.168, 4.383, 9.229], [3.707, 6.605, 10.877], [8.416, 2.32, 7.408], [9.183, 0.913, 10.5], [4.052, 3.247, 9.367], [5.539, 1.998, 6.184], [4.389, 0.881, 5.914], [10.349, 5.376, 12.226], [0.335, 7.641, 10.508], [7.87, 1.341, 9.645], [3.386, 0.126, 6.955], [3.801, 0.029, 12.28], [0.377, 5.055, 9.847], [2.026, 5.938, 6.118], [8.516, 0.003, 11.633], [4.718, 9.315, 11.679], [6.651, 3.694, 9.152], [6.88, 1.986, 5.261], [7.811, 8.13, 5.496], [4.512, 8.522, 8.942], [0.859, 4.606, 8.414], [9.82, 2.294, 11.113], [2.325, 0.483, 11.639], [1.22, 8.806, 6.608], [0.687, 6.109, 11.031], [4.905, 5.436, 10.544], [9.922, 4.499, 5.871], [8.8, 5.603, 5.475], [1.813, 5.718, 7.719], [5.887, 7.891, 8.423], [4.383, 0.024, 17.646], [2.366, 1.76, 10.627], [6.252, 9.216, 12.207], [4.932, 5.23, 7.874], [3.539, 5.602, 5.652], [1.913, 9.671, 10.753], [9.012, 4.115, 14.236], [0.9, 5.006, 5.354], [4.806, 9.608, 10.091], [0.752, 9.076, 9.764], [7.802, 8.118, 10.19], [8.449, 8.445, 13.044], [4.967, 3.49, 5.96], [1.839, 7.519, 5.865], [4.148, 4.943, 16.383], [8.409, 1.913, 5.837], [7.998, 6.759, 7.712], [3.024, 1.074, 8.198], [6.303, 5.212, 23.224], [7.414, 3.462, 22.933], [4.836, 6.997, 20.53], [10.136, 10.46, 22.736], [0.816, 3.658, 19.146], [7.745, 1.713, 24.747], [6.398, 4.031, 14.144], [4.936, 1.709, 24.699], [10.135, 3.455, 22.731], [3.638, 10.459, 24.322], [6.041, 8.935, 21.086], [2.166, 10.458, 22.93], [7.416, 10.464, 22.934], [10.39, 10.42, 20.564], [1.051, 1.709, 23.212], [4.504, 5.574, 13.309], [1.053, 8.709, 23.215], [2.494, 8.71, 24.745], [2.493, 1.712, 24.738], [8.89, 3.459, 24.32], [1.052, 5.208, 23.213], [7.361, 5.263, 19.072], [8.78, 3.415, 18.959], [3.51, 8.6, 20.698], [6.303, 8.713, 23.222], [6.138, 5.13, 21.072], [9.762, 7.139, 20.499], [8.751, 5.329, 20.703], [4.887, 10.462, 22.739], [2.135, 8.532, 19.1], [9.916, 3.586, 20.657], [8.89, 10.462, 24.322], [7.747, 5.21, 24.749], [2.103, 1.984, 19.208], [10.188, 1.71, 24.692], [4.937, 5.211, 24.698], [2.165, 6.959, 22.931], [6.3, 1.712, 23.222], [1.202, 8.083, 16.93], [0.065, 4.495, 16.799], [3.639, 6.958, 24.323], [3.636, 3.459, 24.322], [4.804, 3.555, 20.63], [10.133, 6.958, 22.732], [4.936, 8.709, 24.695], [0.796, 8.559, 21.069], [2.494, 5.209, 24.744], [0.749, 1.848, 20.991], [3.674, 1.546, 17.666], [8.892, 6.96, 24.323], [7.746, 8.716, 24.749], [2.223, 0.044, 19.878], [2.155, 5.291, 19.579], [3.504, 1.967, 20.768], [4.885, 6.96, 22.738], [10.188, 5.207, 24.688], [4.885, 3.46, 22.74], [2.166, 3.461, 22.927], [10.188, 8.705, 24.691], [3.212, 9.451, 17.647], [8.8, 1.141, 20.5], [1.829, 5.367, 14.584], [7.629, 0.233, 18.093], [7.24, 10.435, 20.094], [0.784, 5.186, 21.119], [7.415, 6.963, 22.939], [4.183, 0.008, 20.837], [4.748, 3.328, 17.28], [5.195, 10.456, 19.083], [3.603, 5.21, 20.956], [5.468, 10.443, 16.47], [7.758, 4.106, 11.815], [6.145, 6.783, 19.095], [3.804, 2.992, 14.588], [9.923, 2.908, 17.616], [9.32, 8.571, 16.7], [0.216, 4.633, 14.97], [3.551, 4.822, 14.667], [9.325, 3.729, 12.295], [6.85, 6.587, 12.108], [5.894, 3.678, 18.879], [0.558, 0.185, 15.331], [0.31, 9.674, 16.869], [10.154, 6.93, 17.18], [9.352, 1.345, 13.676], [7.941, 9.965, 15.187], [8.887, 6.63, 18.532], [0.558, 1.484, 17.862], [0.76, 2.843, 14.577], [7.026, 7.181, 15.242], [1.363, 0.82, 12.887], [8.674, 2.267, 16.378], [6.056, 1.468, 21.063], [7.631, 3.712, 15.611], [5.36, 2.517, 13.67], [6.535, 1.11, 13.62], [3.328, 6.82, 19.01], [7.416, 4.782, 16.946], [8.77, 8.967, 20.478], [0.248, 9.585, 18.717], [7.999, 0.105, 13.36], [6.194, 2.419, 16.139], [5.231, 3.22, 12.087], [6.039, 4.973, 12.458], [8.416, 7.941, 14.963], [3.323, 3.711, 18.876], [7.177, 0.645, 16.446], [0.767, 6.807, 19.059]]}, "structure_after_r2SCAN": {"cell_angstrom": [10.5, 10.5, 30.0], "elements": "Si O Si Si Si O O O O Si O O Si O O O O O Si O O Si O O Si Si O Si O Si O O O O Si O O Si O Si O O O Si Si O Si Si Si O Si O O O Si O O O O O O O O Si O O O O O Si O O Hf O Hf O O O O O O Hf O O O Hf Hf O Hf O O Hf Hf Hf O O Hf O Hf O O Hf Hf Hf O Hf O O O Hf O O Hf Hf Hf O O O O O O Hf O O Hf O O O O O O O O O O Hf O O Hf Hf O O O O O O Ti O Ti Ti Ti O O O Ti Ti O O O O O O O O O Ti Ti O O O O O Ti O O Ti Ti O Ti O", "tags": "000010011100010000011100110110011101101110000110110000111001101111001000221212122212212122222111211121122122221122122121122111222221111112111111111111111111111111111111111111111111", "positions_angstrom": [[8.664, 9.329, 6.244], [10.185, 8.838, 6.184], [7.684, 6.596, 6.098], [7.259, 2.282, 8.523], [7.488, 7.881, 11.731], [2.057, 10.131, 6.166], [5.978, 1.662, 7.73], [10.07, 5.965, 15.085], [2.337, 5.983, 11.308], [2.774, 2.333, 9.138], [9.453, 3.037, 5.251], [3.985, 9.291, 7.641], [4.941, 5.082, 6.271], [10.277, 10.384, 9.592], [10.035, 4.465, 7.5], [1.264, 8.725, 8.229], [8.048, 9.364, 7.764], [1.68, 3.224, 8.297], [7.469, 8.053, 8.564], [4.217, 7.736, 11.889], [3.542, 7.343, 9.444], [0.79, 0.919, 14.298], [6.226, 5.941, 5.754], [8.746, 0.332, 5.634], [5.184, 4.372, 9.206], [3.758, 6.571, 10.857], [8.416, 2.32, 7.408], [9.249, 0.888, 10.415], [4.083, 3.231, 9.319], [5.539, 1.998, 6.184], [4.389, 0.881, 5.914], [10.354, 5.521, 12.185], [0.406, 7.693, 10.484], [7.891, 1.358, 9.655], [3.386, 0.126, 6.955], [3.992, -0.019, 12.271], [0.391, 5.054, 9.862], [2.026, 5.938, 6.118], [8.665, -0.122, 11.498], [4.853, 9.224, 11.682], [6.672, 3.704, 9.129], [6.88, 1.986, 5.261], [7.811, 8.13, 5.496], [4.512, 8.522, 8.942], [0.859, 4.606, 8.414], [9.943, 2.238, 11.027], [2.52, 0.49, 11.646], [1.22, 8.806, 6.608], [0.74, 6.174, 11.002], [4.91, 5.375, 10.536], [9.922, 4.499, 5.871], [8.8, 5.603, 5.475], [1.813, 5.718, 7.719], [5.887, 7.891, 8.423], [4.697, -0.538, 17.34], [2.485, 1.767, 10.637], [6.39, 9.066, 12.179], [4.932, 5.23, 7.874], [3.539, 5.602, 5.652], [1.967, 9.712, 10.783], [9.398, 3.564, 13.895], [0.9, 5.006, 5.354], [4.864, 9.57, 10.102], [0.822, 9.126, 9.754], [7.871, 8.027, 10.141], [8.653, 8.196, 12.846], [4.967, 3.49, 5.96], [1.839, 7.519, 5.865], [4.258, 4.595, 16.33], [8.409, 1.913, 5.837], [7.998, 6.759, 7.712], [3.024, 1.074, 8.198], [6.76, 4.6, 22.91], [7.872, 2.85, 22.62], [5.258, 6.4, 20.219], [10.593, 9.848, 22.422], [1.25, 3.083, 18.821], [8.202, 1.101, 24.434], [6.693, 3.766, 14.021], [5.393, 1.097, 24.386], [10.592, 2.843, 22.418], [4.096, 9.847, 24.009], [6.472, 8.34, 20.768], [2.624, 9.846, 22.617], [7.873, 9.852, 22.62], [10.809, 9.829, 20.248], [1.508, 1.097, 22.899], [4.712, 5.374, 13.366], [1.51, 8.097, 22.901], [2.951, 8.098, 24.431], [2.951, 1.1, 24.425], [9.348, 2.847, 24.007], [1.51, 4.596, 22.9], [7.764, 4.65, 18.815], [9.244, 2.847, 18.59], [3.934, 7.996, 20.423], [6.761, 8.101, 22.908], [6.606, 4.481, 20.744], [10.181, 6.553, 20.242], [9.203, 4.712, 20.406], [5.344, 9.85, 22.426], [2.561, 7.919, 18.837], [10.335, 2.962, 20.318], [9.347, 9.85, 24.008], [8.204, 4.598, 24.436], [2.497, 1.381, 18.946], [10.645, 1.098, 24.378], [5.394, 4.599, 24.384], [2.622, 6.347, 22.618], [6.757, 1.1, 22.909], [1.577, 7.328, 16.634], [0.405, 4.29, 16.688], [4.096, 6.346, 24.01], [4.094, 2.847, 24.009], [5.248, 2.93, 20.291], [10.591, 6.346, 22.418], [5.394, 8.097, 24.381], [1.229, 7.968, 20.772], [2.951, 4.597, 24.43], [1.18, 1.251, 20.69], [3.973, 0.972, 17.369], [9.35, 6.348, 24.009], [8.204, 8.104, 24.435], [2.629, -0.563, 19.601], [2.577, 4.697, 19.304], [3.922, 1.368, 20.478], [5.343, 6.348, 22.425], [10.646, 4.595, 24.375], [5.343, 2.848, 22.426], [2.623, 2.849, 22.613], [10.646, 8.093, 24.377], [3.53, 8.871, 17.317], [9.224, 0.56, 20.202], [2.031, 4.709, 14.203], [7.972, -0.319, 17.833], [7.657, 9.854, 19.807], [1.237, 4.552, 20.829], [7.872, 6.351, 22.625], [4.582, -0.594, 20.549], [4.929, 2.823, 16.934], [5.518, 9.864, 18.77], [4.063, 4.602, 20.645], [5.78, 9.977, 16.161], [7.864, 4.051, 11.647], [6.575, 6.19, 18.802], [4.2, 2.626, 14.706], [10.422, 2.372, 17.227], [9.715, 8.0, 16.416], [0.416, 4.277, 14.825], [3.774, 4.456, 14.607], [9.494, 3.794, 12.002], [6.891, 6.428, 12.008], [6.241, 3.14, 18.482], [1.107, -0.402, 15.18], [0.758, 8.956, 16.592], [10.506, 6.255, 16.968], [9.791, 0.749, 13.707], [8.224, 9.476, 15.035], [9.263, 6.111, 18.312], [0.861, 0.897, 17.701], [0.902, 2.308, 15.166], [7.346, 6.714, 15.001], [1.736, 0.94, 12.973], [8.974, 1.744, 16.15], [6.484, 0.888, 20.74], [7.96, 3.178, 15.393], [5.697, 2.221, 13.602], [6.988, 0.926, 13.57], [3.748, 6.234, 18.735], [7.922, 4.308, 16.664], [9.203, 8.393, 20.195], [0.684, 8.937, 18.417], [8.362, -0.226, 13.262], [6.505, 2.008, 15.917], [5.38, 3.012, 12.069], [6.171, 4.779, 12.422], [8.728, 7.499, 14.734], [3.714, 3.1, 18.619], [7.495, 0.185, 16.227], [1.167, 6.214, 18.82]]}, "run_times": ["melt and quench of 2 cells with the learned potential PET-MAD, 64 runs (180 atoms): 2,387 to 5,662 s each on 4 vCPUs (AMD EPYC, Intel Xeon).", "r²SCAN relaxation, 128 runs (180 atoms): 97 to 650 s each on 16 vCPUs (AMD EPYC, Intel Xeon).", "HSE06 single point, 4 runs (180 atoms): 464 to 600 s each on 16 vCPUs (AMD EPYC)."]}